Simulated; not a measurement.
{"formula": "RaAl2Br8", "space_group": "P2/c", "property": "lattice thermal conductivity", "of": {"temperature_K": 300}, "method": {"name": "the phonons' Boltzmann equation by relaxation times, with three-phonon and isotope scattering, and wave-like tunnelling between branches, on forces from r²SCAN+rVV10", "program": "The DFT code and phono3py 4.13, with our own scripts for the force constants", "known_error": "In our tests near 300 K, some in PBEsol, crystals that were too anharmonic for this method or had imaginary modes came out at 0.3 to 4 times the measured value."}, "notes": ["The crystal is taken as perfectly ordered, and any mixing of its elements on one kind of site, as in a solid solution, would usually lower the conductivity, and greatly if their masses differ widely.", "An element's sites are numbered in the order in which the structure lists them.", "Ra is taken as one isotope, and the defects that radioactive decay leaves in a real crystal, which lower its conductivity, are left out.", "Wavevectors q are in the reciprocal axes of the conventional cell.", "The vibrations are calculated without spin–orbit coupling, which can shift them with such heavy atoms.", "The remaining notes are on the crystal's structure and ground state.", "Nearly all the compounds of Ra from which the hull is built are copies of like elements' compounds, so a missing competing phase is likelier than usual.", "The gap of a halide in r²SCAN+rVV10 is typically 25 to 35% too narrow, by our tests."], "caution": "Some of these results are doubtful; see the notes after them.", "structure": {"cell": {"a": 8.391, "b": 7.396, "c": 13.069, "beta": 103.9}, "sites": [["Ra", "2e", 0, 0.1422, 0.25], ["Al", "4g", 0.2184, 0.2851, 0.9504], ["Br", "4g", 0.0609, 0.2251, 0.6021], ["Br", "4g", 0.2783, 0.428, 0.4014], ["Br", "4g", 0.3015, 0.2677, 0.1319], ["Br", "4g", 0.3544, 0.0772, 0.8708]], "relaxed_in": "r²SCAN+rVV10", "starting_structure": "a guess, made by putting other elements into another crystal's structure, with its cell estimated from like compounds, by learned potentials and a fit to DFT's volumes"}, "values": {"conductivity_W_per_m_K": null}, "ground_state": {"method": "r²SCAN+rVV10", "program": "dft", "energy_above_hull_meV_per_atom": 0, "magnetic_order": "none"}, "notes_on_the_results": {"notes": ["The conductivity isn't settled, since the fitted force constants give imaginary phonons, among them one of 8i cm⁻¹ at q = (1/2, 1/4, 0) (in the Brillouin zone of P2/c), with 74% of its kinetic energy on Br (41% on Br1 and 17% on Br2) and 24% on Ra, which may be the fit's error or a real instability.", "With the imaginary modes simply left out, phono3py gives 0.20 W/(m K) at 300 K, as a mean over directions, with principal values from 0.16 to 0.22. That is by relaxation times and tunnelling, and without four-phonon scattering. It may be far off, and counts as no value. In our test in DFT, five real crystals with modes of up to 110i cm⁻¹ came out at 0.3 to 1.9 times their measured conductivities.", "Its harmonic spectrum, by frozen waves, leaves it unsettled whether any mode is imaginary. The lowest came out at 7i cm⁻¹ at q = (1/2, 1/4, 0).", "The remaining notes are on the crystal's structure and ground state.", "The crystal's relaxation moved far from the starting structure."]}, "run_times": {"this_property": ["Drawing of randomly displaced supercells: 2 s on 4 vCPUs (AMD EPYC).", "r²SCAN+rVV10 single point, 74 runs: from 77 s (66 atoms, 2 k-points) to 5.8 min (110 atoms, 2 k-points) on 16 vCPUs (Intel Xeon), summing to 3.5 h.", "r²SCAN DFPT permittivity and Born charges with their ground state (22 atoms, 12 k-points, 72-point k-mesh for the field's response in a reduced basis): 5.6 min on 16 vCPUs (Intel Xeon).", "phono3py, harmonic phonons, after a fit of force constants to given forces (22 atoms, 315 q-points): 2.4 min on 16 vCPUs (AMD EPYC).", "phono3py, phonon Boltzmann transport by relaxation times with three-phonon scattering, after a fit of force constants to given forces (22 atoms, 315 q-points): 4.7 min on 16 vCPUs (AMD EPYC).", "Together these used 59 vCPU-hours."]}}